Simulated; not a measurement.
{"formula": "Ba2HOBr", "space_group": "P3m1", "property": "relaxed structure and formation energy", "method": {"name": "r²SCAN+rVV10", "program": "dft"}, "notes": ["A learned potential took the relaxation's first steps, and DFT finished it. No distortion of lower symmetry was looked for, except any that an order of spins or orbitals brings, so the crystal may be unstable against one.", "The hull is built from a list of measured and predicted phases of these elements, in the same method. Most of those were relaxed by a learned potential and then loosely by DFT, which in a few left the potential's cell as it was.", "The formation energy leaves out zero-point energy, which matters with so much hydrogen.", "A label such as Ba1 counts that element's sites, in the structure's order.", "The formation energy is relative to bcc Ba, O₂ molecules, H₂ molecules and solid Br₂.", "Our list of phases has no other structure of this formula, so none was compared.", "The gap in r²SCAN+rVV10 is typically 20 to 30% too narrow, by our tests."], "values": {"formation_energy_eV_per_atom": -2.131, "energy_above_hull_meV_per_atom": 17, "cohesive_energy_eV_per_atom": 4.35, "band_gap_eV": 3.67, "gap_is_direct": false, "least_direct_gap_eV": 3.71, "density_g_per_cm3": 4.76, "volume_Å3_per_atom": 25.91, "magnetic_order": "none", "dimensions_of_bonding": 3, "is_polar": true, "nearest_neighbours_Å": {"Ba–O": 2.43, "Ba–H": 2.56, "Ba–Br": 3.38}, "neighbours": {"Ba1": "1 O at 2.43 Å, 3 H at 2.56 Å and 3 Br at 3.38 Å", "Ba2": "3 O at 2.64 Å, 1 H at 2.74 Å and 3 Br at 3.48 Å", "O": "4 Ba (1 at 2.43 and 3 at 2.64 Å)", "H": "4 Ba (3 at 2.56 and 1 at 2.74 Å)", "Br": "6 Ba (3 at 3.38 and 3 at 3.48 Å)"}, "lowest_mixture_of_other_formulas": [{"formula": "BaHBr", "space_group": "P4/nmm", "share_of_atoms": 0.6, "formation_energy_eV_per_atom": -1.693, "structure_is_from": "the Materials Project"}, {"formula": "BaO", "space_group": "Fm-3m", "share_of_atoms": 0.4, "formation_energy_eV_per_atom": -2.831, "structure_is_from": "the Materials Project"}], "energy_above_that_mixture_meV_per_atom": 17}, "structure": {"cell": {"a": 4.363, "c": 7.858}, "sites": [["Ba", "1a", 0, 0, 0], ["Ba", "1b", "1/3", "2/3", 0.4078], ["O", "1a", 0, 0, 0.3088], ["H", "1b", "1/3", "2/3", 0.0596], ["Br", "1c", "2/3", "1/3", 0.7128]], "relaxed_in": "r²SCAN+rVV10", "before_relaxation": {"source": "a guess, made by putting other elements into another crystal's structure, and relaxing or resizing it with learned potentials", "space_group": "P3m1", "cell": {"a": 4.39, "c": 7.903}, "sites": [["Ba", "1a", 0, 0, 0], ["Ba", "1b", "1/3", "2/3", 0.402], ["O", "1a", 0, 0, 0.3069], ["H", "1b", "1/3", "2/3", 0.0585], ["Br", "1c", "2/3", "1/3", 0.715]]}}, "notes_on_the_results": {"notes": ["Through its 1 O, 3 H and 3 Br, Ba1 shares edges with 12 Ba, and corners with 3 Ba. Through its 3 O, 1 H and 3 Br, Ba2 shares edges with 12 Ba, and corners with 3 Ba.", "The relaxed crystal is itself among the listed phases, one built by analogy with a form of Ba₂OBrF.", "No moments survive from a start with parallel spins.", "The band gap is indirect, from M to a point near k = (0, 0.36, 0.14). At their nearest, the two edges' k-points lie 0.25 Å⁻¹ apart. The least direct gap lies at M. Here k is in the reciprocal axes of the conventional cell."], "on_the_method": {"known_error": "On compounds with a large volume per atom in our tests, it missed measured formation enthalpies by 0.06 eV per atom and volumes by 1.7% on average. Its competing phases and elements may have used any of our builds. Put on one zero, their energies agreed within 0.13 meV per atom in nine of ten, but about one magnetic run in fifty ended in another state."}}, "run_times": {"relaxation_and_ground_state": ["The learned potential PET-MAD, first guess at the structure, which DFT may not use (5 atoms): 12 s on 4 vCPUs (Intel Xeon).", "r²SCAN+rVV10 single point, 2 runs (5 atoms): 7 s (81 k-points, spin-polarised) and 12 s (375 k-points) on 4 vCPUs.", "r²SCAN+rVV10 relaxation (5 atoms, 81 k-points, 5 steps): 8 s on 4 vCPUs (Intel Xeon).", "r²SCAN+rVV10 single point with band energies, 3 runs (5 atoms, 81 k-points): from 8 s (bands at 63 k-points) to 11 s (bands at 70 k-points) on 4 vCPUs, summing to 27 s.", "Together these used 4.4 vCPU-minutes."]}}